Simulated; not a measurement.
{"formula": "K2TlTiCl6", "space_group": "P-1", "property": "band gap", "method": {"name": "HSE06, without phonons or spin–orbit coupling, but for the values that name the coupling", "program": "dft", "known_error": "In our tests on 44 magnetic insulators of 3d metals, HSE06 missed the measured gap, mostly an edge of absorption, by 0.7 eV on average, and was usually too wide."}, "notes": ["The least direct gap is taken within one spin.", "Excitations within a partly filled d shell can absorb light far below this gap.", "That is with the moments along c, and is only an estimate, since a magnet's band edges may be other states in the two methods.", "Coordinates of k are in the reciprocal axes of the conventional cell.", "The remaining notes are on the crystal's structure and ground state.", "r²SCAN+U+rVV10 can choose the wrong magnetic order, or give one to a crystal that really has none.", "A U can give moments to a compound with one d electron that really has none, as it does the metal SrVO₃, and VO₂, whose ions really pair.", "With a U, an order of the d orbitals can distort a crystal far more than it really does."], "caution": "The crystal's structure or ground state is in some doubt; see the notes after the results.", "values": {"band_gap_eV": 2.69, "gap_type": "indirect", "valence_top_at": "zone-boundary point k = (0, 0.5, 0.5)", "conduction_bottom_at": "zone-boundary point k = (0.5, 0, 0)", "least_direct_gap_eV": 2.81, "least_direct_gap_at": "zone-boundary point k = (0.5, 0, 0.5)", "band_gap_with_spin_orbit_eV": 2.67, "sizes_of_the_largest_moments_within_atomic_spheres_μB": {"Ti": 0.82}}, "structure": {"cell": {"a": 6.9, "b": 7.088, "c": 7.594, "alpha": 65.05, "beta": 64.01, "gamma": 64.97}, "sites": [["K", "2i", 0.273, 0.2398, 0.2695], ["Tl", "1a", 0, 0, 0], ["Ti", "1h", 0.5, 0.5, 0.5], ["Cl", "2i", 0.1717, 0.3775, 0.6601], ["Cl", "2i", 0.2798, 0.8167, 0.6328], ["Cl", "2i", 0.3971, 0.7117, 0.1824]], "relaxed_in": "r²SCAN+U+rVV10 (U = 1.4 eV on Ti)", "starting_structure": "a calculated one from the Alexandria database"}, "ground_state": {"method": "r²SCAN+U+rVV10", "program": "dft", "energy_above_hull_meV_per_atom": 40, "band_gap_eV": 1.74, "band_gap_with_spin_orbit_eV": 1.72, "magnetic_order": "ferromagnetic", "kind_of_order_is_decided_in_this_method": false}, "notes_on_the_results": {"notes": ["Both edges belong to the majority spin.", "The gap with spin–orbit coupling is HSE06's, less the 0.02 eV that the coupling takes from the gap in r²SCAN+U+rVV10 on this structure.", "The remaining notes are on the crystal's structure and ground state.", "The crystal's relaxation moved far from the starting structure.", "The crystal's relaxation began in space group R3 with 10 atoms in the primitive cell, and didn't keep that symmetry.", "The magnetic order is undecided, since the lowest states are too close to rank with confidence.", "The gap depends on the order: in r²SCAN+U+rVV10 and on the same k-points, another state, with opposed spins and no net moment, has a gap that is 0.08 eV wider."]}, "run_times": {"this_property": ["HSE06 single point with band energies (10 atoms, 3×3×3 k-mesh, bands at 9 k-points, spin-polarised): 87 s on 16 vCPUs (Intel Xeon)."]}}